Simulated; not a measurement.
{"formula": "GeS2", "space_group": "I-42d", "property": "spin–orbit splittings at the band edges", "method": {"name": "r²SCAN with spin–orbit coupling", "program": "dft", "known_error": "In our tests on 11 semiconductors with no atom heavier than tellurium, r²SCAN's split-off energies were typically 5% under the measured ones (in Carrier and Wei, arXiv:cond-mat/0403409), while its gaps are usually too narrow, and its spin splittings have had only one test against measurement (Sakano et al., arXiv:1205.3005)."}, "notes": ["The bands, and so the gap, were made self-consistent with spin–orbit coupling, with no atom moved.", "Coordinates of k are in the reciprocal axes of the conventional cell.", "The remaining notes are on the crystal's structure and ground state.", "The measured crystal that matches it was made under high pressure, and may be only metastable at normal pressure.", "A real form can lie above another if it is made at high pressure or temperature. DFT can also misrank two forms, as r²SCAN puts rutile above anatase, and hcp Co above bcc.", "The gap in r²SCAN is typically 20 to 30% too narrow, by our tests."], "caution": "The crystal's structure or ground state is in some doubt; see the notes after the results.", "values": {"r²SCAN_gap_without_the_coupling_eV": 2.97, "r²SCAN_gap_with_the_coupling_eV": 2.96, "valence_top_at": "near k = (0.01, 0, 0)", "conduction_bottom_at": "near k = (0.14, 0, 1)", "valence_spin_splitting_meV": 2, "valence_spin_splitting_coefficient_α_eV_Å": 0.09, "conduction_spin_splitting_meV": 11}, "measured": ["Measured on GeS2 (phase not stated): band gap 3.4 eV.", "Measured on GeS2 (amorphous): optical gap 3.15 eV.", "Measured on GeS2 (amorphous, glass): optical gap 3.2 eV (approximate)."], "structure": {"cell": {"a": 5.676, "c": 9.021}, "sites": [["Ge", "4a", 0, 0, 0], ["S", "8d", 0.2282, 0.25, 0.125]], "relaxed_in": "r²SCAN", "starting_structure": "a measured one from the Crystallography Open Database"}, "ground_state": {"method": "r²SCAN", "program": "dft", "energy_above_hull_meV_per_atom": 7, "magnetic_order": "none"}, "notes_on_the_results": {"notes": ["Without the coupling, neither edge is a threefold level that lies clear of the other bands, so no split-off energy is given.", "Spins at the valence edge: the band's two branches lie 2.0 meV apart. The edge lies 0.012 Å⁻¹ from Γ, where time reversal makes them meet, and under 1 meV higher than the band there. Near Γ they part by 2αk, with a linear coefficient α of 0.09 eV Å across [0 0 1] and next to nothing along it. The spins turn the opposite way to k as k goes round the point, in Dresselhaus's pattern. Their component along any one axis makes up at most 50% of their squared length, with each direction of k weighted by its splitting squared.", "Spins at the conduction edge: the band's two branches lie 11 meV apart. The edge lies 0.150 Å⁻¹ from the zone-boundary point k = (0, 0, 1), where time reversal makes them meet, and 21 meV lower than the band there. That is more than the splitting, so the edge has been moved by something else, and no Rashba coefficient describes it.", "The remaining notes are on the crystal's structure and ground state.", "Its volume ends 6% larger than in the measured structure from which it began, which is beyond the usual error.", "The crystal lies 7 meV per atom above another structure of this formula, a measured one (COD 2106673) in space group P2_1/c, whose strongest bonds, judged by their lengths, form layers."]}, "run_times": {"this_property": ["r²SCAN+SOC single point with band energies (6 atoms, 75 k-points, with a search for the band edges): 18 s on 16 vCPUs (AMD EPYC)."]}}